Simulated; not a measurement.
{"formula": "YbCdGe", "space_group": "P-62m", "property": "optical response and colour of a metal", "method": {"name": "r²SCAN", "program": "dft", "known_error": "In our tests on 21 metals, its reflectance near 633 nm missed the measured one by 4 percentage points in the median, but by 19 to 28 in copper, TiN and AuAl₂, and in an earlier test by 38 in VN."}, "notes": ["The spectrum is that of independent particles, without local fields or spin–orbit coupling. The free electrons' damping isn't calculated, but taken as 0.1 eV. The transitions between bands are smeared by 0.1 eV, and their lifetimes, which would smooth peaks and dips, are left out.", "A reflectance is a flat surface's at normal incidence, and the colour is that of its mirror reflection in daylight. They and ε are means over polarisations. The film is free-standing and has that mean ε, and the sunlight is AM1.5G. The sphere is far smaller than the wavelength, and a value for a range is a mean over photon energy.", "Correlation, which makes the electrons of a narrow f band heavier, is left out, so the real plasma energies are probably lower. r²SCAN misplaces the f levels of Yb, so the transitions from or to them are unreliable.", "The remaining notes are on the crystal's structure and ground state.", "r²SCAN binds trivalent Yb too weakly, by about 0.6 eV for each Yb atom beyond its usual error, and divalent YbCl₂ by 0.4, in our tests against measurement. It also puts Yb's filled 4f levels too high, which narrows the gap of a compound of divalent Yb or closes it."], "caution": "Some of these results are doubtful; see the notes after them.", "structure": {"cell": {"a": 7.264, "c": 4.382}, "sites": [["Yb", "3f", 0.4152, 0, 0], ["Cd", "3g", 0.7472, 0, 0.5], ["Ge", "1a", 0, 0, 0], ["Ge", "2d", "1/3", "2/3", 0.5]], "relaxed_in": "r²SCAN", "starting_structure": "a calculated one from the Materials Project"}, "values": {"unscreened_plasma_energy_of_free_electrons_eV": null, "polarisation_of_plasmon_and_onset": "none, as they are those of the mean ε", "lowest_plasmon_eV": null, "interband_onset_eV": null, "reflectance_percent": {"450 nm": 55, "550 nm": 56, "633 nm": 57, "650 nm": 56}, "permittivity_at_633_nm": {"ε1": 13, "ε2": 32}, "interband_ε2": {"0.5 eV": 34, "0.75 eV": 39, "1 eV": 18, "1.25 eV": 16, "1.5 eV": 15, "2 eV": 31, "3 eV": 20, "5 eV": 5.7}, "colour_CIELAB": {"L*": 80, "a*": -2, "b*": 1, "C*": 2}, "sunlight_absorbed_by_an_opaque_piece_percent": 48, "daylight_through_a_10_nm_film_percent": 15, "width_of_hyperbolic_range_eV": 0.0, "absorption_of_a_small_sphere_in_water_um2_per_um3": {"400 to 700 nm": 10, "700 to 1350 nm": 3.7}, "mean_interband_ε2_from_800_to_2500_nm": 25}, "ground_state": {"method": "r²SCAN", "program": "dft", "energy_above_hull_meV_per_atom": 0, "magnetic_order": "none"}, "notes_on_the_results": {"notes": ["In this method it is a semimetal, whose few free carriers depend on how the Fermi level is smeared. Their plasma energy comes out about 1.1 eV (0.9 across c and 1.4 along c), which is too rough to count as a value, and the plasmon gets none either.", "Up to 8 eV, the mean ε₂ of the transitions between bands has local peaks of 41 at 0.6 eV and 32 at 2.0 eV. It is already over 1 at 0.3 eV, the lowest energy that is looked at, so no onset is given.", "At 633 nm, depending on the polarisation, it reflects 60% across c and 50% along c, a contrast of 10 points.", "The absorption of a small sphere of it in water has no strong, clear peak between 0.5 and 5 eV, but rises to 87 μm² per μm³ by 5 eV. The sphere's plasmon needs ε₁ near −3.5 and a small ε₂.", "From 2.51 eV to 2.83 eV, ε₁ is negative for one polarisation and positive for another, and that is the widest of several such stretches. But to count as hyperbolic it has to be larger in size than ε₂ in both, and no such range is 0.05 eV wide. Within that stretch it comes nearest at 2.68 eV, where ε is 2.7 + 23i across c and −3.3 + 19i along c.", "The remaining notes are on the crystal's structure and ground state.", "Learned potentials relaxed some other structures of this formula and put them higher, and DFT didn't calculate them, so one may still be lower.", "The ground state's bands, in r²SCAN, touch or overlap only slightly, and that functional can close a real gap.", "Spin–orbit coupling takes the ground state's density of states at the Fermi level from 0.15 to 1.32 per eV per atom. So large a change may come from a sharp peak, and is then unreliable."]}, "run_times": {"this_property": ["r²SCAN single point with independent-particle optics (9 atoms, 360 k-points, 72 empty bands): 69 min on 4 vCPUs (AMD EPYC)."]}}